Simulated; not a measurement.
{"formula": "Y5MgAu4", "space_group": "P4/mmm", "property": "optical response and colour of a metal", "method": {"name": "r²SCAN", "program": "dft", "known_error": "In our tests on 21 metals, its reflectance near 633 nm missed the measured one by 4 percentage points in the median, but by 19 to 28 in copper, TiN and AuAl₂, and in an earlier test by 38 in VN."}, "notes": ["The spectrum is that of independent particles, without local fields or spin–orbit coupling. The free electrons' damping isn't calculated, but taken as 0.1 eV. The transitions between bands are smeared by 0.1 eV, and their lifetimes, which would smooth peaks and dips, are left out.", "A reflectance is a flat surface's at normal incidence, and the colour is that of its mirror reflection in daylight. They and ε are means over polarisations. The film is free-standing and has that mean ε, and the sunlight is AM1.5G. The sphere is far smaller than the wavelength, and a value for a range is a mean over photon energy.", "r²SCAN puts the filled d bands of Au too high, so any transitions from them begin too low, in a true metal by some tenths of an eV.", "The lowest plasmon is taken as the first energy at which ε₁ rises through zero with an ε₂ under 2, or under 5 if that zero is sharp. The strongest peak of energy loss can lie far higher. Over 8 eV ε₁ often grazes zero, so the plasmon can be many eV wide, and another zero could have counted. Its energy hasn't been tested against measurement."], "structure": {"cell": {"a": 3.618, "c": 18.327}, "sites": [["Y", "1a", 0, 0, 0], ["Y", "2g", 0, 0, 0.1929], ["Y", "2g", 0, 0, 0.3844], ["Mg", "1d", 0.5, 0.5, 0.5], ["Au", "2h", 0.5, 0.5, 0.0968], ["Au", "2h", 0.5, 0.5, 0.2954]], "relaxed_in": "r²SCAN", "starting_structure": "a calculated one from the Alexandria database"}, "values": {"unscreened_plasma_energy_of_free_electrons_eV": 4.48, "least_unscreened_plasma_energy_over_polarisations_eV": 4.07, "polarisation_of_plasmon_and_onset": "across c", "lowest_plasmon_eV": 10.91, "interband_onset_eV": null, "reflectance_percent": {"450 nm": 39, "550 nm": 43, "633 nm": 52, "650 nm": 54}, "permittivity_at_633_nm": {"ε1": -4.0, "ε2": 9.0}, "interband_ε2": {"0.5 eV": 63, "0.75 eV": 45, "1 eV": 29, "1.25 eV": 15, "1.5 eV": 11, "2 eV": 8.6, "3 eV": 6.7, "5 eV": 6.2}, "plasmonic_quality_−ε1/ε2_at_633_nm": 0.44, "colour_CIELAB": {"L*": 73, "a*": 4, "b*": 7, "C*": 8}, "sunlight_absorbed_by_an_opaque_piece_percent": 40, "daylight_through_a_10_nm_film_percent": 45, "width_of_hyperbolic_range_eV": 0.0, "absorption_of_a_small_sphere_in_water_um2_per_um3": {"400 to 700 nm": 29, "700 to 1350 nm": 7.5}, "mean_interband_ε2_from_800_to_2500_nm": 30}, "ground_state": {"method": "r²SCAN", "program": "dft", "energy_above_hull_meV_per_atom": 62, "magnetic_order": "none"}, "notes_on_the_results": {"notes": ["The free electrons' plasma energy is 4.48 eV (4.7 across c and 4.1 along c). The plasmon is given for light polarised across c, where the crystal conducts best. That polarisation's ε₁ first rises through zero at 2.78 eV, but with an ε₂ of 7.2 that is too damped to count as a plasmon. The lowest zero that is sharp, or has little loss, is the plasmon at 10.91 eV.", "Up to 8 eV, the mean ε₂ of the transitions between bands has a local peak of 8.5 at 3.8 eV. For light polarised across c, the ε₂ of the transitions between bands is already over 1 at 0.3 eV, the lowest energy that is looked at, so no onset is given. A clear window, in which it stays under 1 just above the plasmon, is looked for only where the plasmon lies under 5 eV.", "At 633 nm, depending on the polarisation, it reflects 50% across c and 55% along c, a contrast of 5 points.", "The absorption of a small sphere of it in water has no strong, clear peak between 0.5 and 5 eV, but rises to 63 μm² per μm³ by 5 eV. The sphere's plasmon needs ε₁ near −3.5 and a small ε₂.", "From 2.78 eV to 3.13 eV, ε₁ is negative for one polarisation and positive for another, and that is the widest of several such stretches. But to count as hyperbolic it has to be larger in size than ε₂ in both, and no such range is 0.05 eV wide. Within that stretch it comes nearest at 3.01 eV, where ε is 0.96 + 6.9i across c and −0.95 + 6.4i along c."]}, "run_times": {"this_property": ["r²SCAN single point with independent-particle optics (10 atoms, 288 k-points, 167 bands, k·p interpolation between the k-points): 1.9 min on 4 vCPUs (AMD EPYC)."]}}